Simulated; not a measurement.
{"formula": "ZrNbBi", "space_group": "I4/mmm", "property": "plasma frequency and Fermi velocity", "method": {"name": "r²SCAN", "program": "The DFT code and BoltzTraP2 26.3.1", "known_error": "In our tests on 28 metals, its plasma frequencies missed the measured ones by 13% in the median and were mostly too high, most of all in the magnets Fe and FeSn, at 1.7 and 2.6 times the measured."}, "notes": ["BoltzTraP2 interpolated the bands from 2397 irreducible k-points. The sums over the Fermi surface are at 300 K, without spin–orbit coupling. The plasma frequency is Drude's, unscreened. All electrons are taken to have one mean free path λ, which isn't calculated. Correlations that make electrons heavier are left out."], "values": {"plasma_frequency_eV": 3.06, "rms_fermi_velocity_1e5_m_per_s": 3.95, "resistivity_times_mean_free_path_1e-16_ohm_m2": 21.8, "lowest_plasma_frequency_eV": 2.37, "highest_plasma_frequency_eV": 3.36, "resistivity_times_mean_free_path_along_best_axis_1e-16_ohm_m2": 18.3, "resistivity_times_mean_free_path_along_worst_axis_1e-16_ohm_m2": 35.9}, "structure": {"cell": {"a": 4.239, "c": 15.014}, "sites": [["Zr", "4e", 0, 0, 0.1559], ["Nb", "4c", 0, 0.5, 0], ["Bi", "4e", 0, 0, 0.3579]], "relaxed_in": "r²SCAN", "starting_structure": "a calculated one from the Alexandria database"}, "ground_state": {"method": "r²SCAN", "program": "dft", "energy_above_hull_meV_per_atom": 44, "magnetic_order": "none"}, "notes_on_the_results": {"notes": ["The plasma frequency is 3.36 eV in the ab plane and 2.37 along c, with a root mean square of 3.06. On their own k-mesh, these sums have 0.52 states per eV and atom at the Fermi level.", "The resistivity times λ is 18.3 × 10⁻¹⁶ Ω m² in the ab plane and 35.9 along c, with a harmonic mean of 21.8."]}, "run_times": {"this_property": ["r²SCAN single point with band energies, 2 runs (6 atoms, 400 k-points): 12 s (bands at 60 k-points) and 18 s (bands at 161 k-points) on 4 vCPUs (AMD EPYC).", "r²SCAN single point with band energies, 7 runs (6 atoms, 400 k-points): from 9 s (bands at 351 k-points) to 23 s (bands at 2,397 k-points) on 16 vCPUs (AMD EPYC), summing to 87 s.", "BoltzTraP2, band interpolation and Boltzmann transport, 5 runs (6 atoms, 5 bands): from 3 s (60 irreducible k-points) to 52 s (2,397 irreducible k-points) on 4 vCPUs (AMD EPYC), summing to 70 s.", "Together these used 30 vCPU-minutes."]}}